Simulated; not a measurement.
{"material": "P4₂/mnm RuO₂(100) on Pm-3m VRh₃(110)", "family": "joints between two conductors", "design": {"substrate": "VRh3", "film": "RuO2", "fit": 1}, "method": "One abrupt interface between two stoichiometric slabs in vacuum, at 0 K, with the film strained to the substrate. Indices are on the axes of each space group's standard setting. Each crystal was relaxed beforehand in r²SCAN+rVV10 in VASP. The learned potential PET-MAD ranked its faces and endings, and with D3 chose the arrangement, and but for magnetic metals and some other magnets set the film's thinning and inner displacements and each slab's far face, which DFT holds as they are. r²SCAN+rVV10 in our DFT code (PAW, 480 eV, dipole correction) relaxed up to 6 Å on each side of the interface, and the same atoms of each slab alone, for up to three pairs of endings. The values are those of the pair with the highest work of separation less the cost of its two cuts, which is the potential's less what the bare slabs gain in DFT.", "check_against_measurements": {"summary": "The works were compared with published values for 30 pairs. The 6 pairs of solid elements, whose values rest on estimated surface energies, were 0.27 J/m² off (root mean square), but the 24 of a metal on a carbide, nitride or boride, mostly measured as liquid drops and then raised by 28% (the median by which the solid metals' calculated surface energies exceed their liquids' measured surface tensions), were 1.3 J/m² too high on average, and their differences hardly beat predicting none (1.15 against 1.26 J/m²). The work functions of 41 faces, nearly all of elements, were 0.31 eV off, and 0.11 eV too low on average. Works between other compounds, and the distance, are unchecked. About a fifth of the library was added after this comparison: most of its magnets, ordered alloys and semimetals, every crystal of over 24 atoms, and those with Pr, Nd or a noble gas.", "properties": {"work of separation": {"bar": "missed, with an error in a change of 1.18 J/m², against a bar of 0.45 and 1.44 for predicting no change", "least_change_taken_as_resolved": "1.45 J/m²"}, "contact potential": {"bar": "missed, with an error in a change of 0.41 eV, against a bar of 0.30 and 0.82 for predicting no change", "least_change_taken_as_resolved": "0.45 eV"}}}, "warnings": ["Nothing tests how far the two crystals would react in time, or whether this interface could be grown. Other faces, endings or oxygen contents can give very different values."], "substrate": {"formula": "VRh3", "space_group": "Pm-3m", "lattice_lengths_A": [3.769, 3.769, 3.769], "face": "(110)", "cells_in_the_ending": 1, "outer_planes_before_relaxing": "VRh, Rh₂ at 1.3 Å, VRh at 2.7 Å", "on_the_relaxed_bare_face": "each element's outermost atom lies at a depth of 0.0 Å for Rh and 0.2 Å for V", "bare_work_function_eV": 4.33}, "film": {"formula": "RuO2", "space_group": "P4_2/mnm", "lattice_lengths_A": [4.469, 4.469, 3.11], "face": "(100)", "cells_in_the_ending": 1, "outer_planes_before_relaxing": "O, Ru at 0.9 Å, O at 1.7 Å, O at 2.2 Å", "on_the_relaxed_bare_face": "each element's outermost atom lies at a depth of 0.0 Å for O and 0.9 Å for Ru", "note": "The lattice lengths are the unstrained crystal's, and the bare levels the strained film's.", "bare_work_function_eV": 5.79}, "fit": "3 cells of RuO₂(100) on 2 of VRh₃(110), with [01-1] along [1-10], in 40.2 Å² and 94 atoms; the film is strained by −1.1% and −2.6% in the plane and +2.6% along its normal", "values": {"work_of_separation_J_per_m2": 3.39, "shortest_distance_across_A": 1.78, "contact_potential_eV": 1.46}, "standard_errors": {}, "definitions": {"work_of_separation_J_per_m2": "The energy to part the interface into two relaxed slabs, with the film still strained.", "shortest_distance_across_A": "The shortest distance between an atom of the substrate and one of the film.", "contact_potential_eV": "The film's work function less the substrate's, on the bare faces that join."}, "search": ["the learned potential PET-MAD, with D3's dispersion, relaxed 32 placings of 3 pairs of endings, and has a work of separation of 3.53 J/m² for this one", "VRh₃ ends, before relaxing and in one cell of its face, in VRh, Rh₂ at 1.3 Å, VRh at 2.7 Å", "RuO₂ ends, before relaxing and in one cell of its face, in O, Ru at 0.9 Å, O at 1.7 Å, O at 2.2 Å"], "other_endings": ["in the same DFT with VRh₃ ending in Rh, VRh at 1.3 Å, Rh₂ at 2.7 Å (the cut goes through a plane of Rh₂, and leaves it partly filled, with Rh), which ranks 0.46 J/m² behind: contact potential +1.62 eV and work of separation 3.15 J/m², with a bare work function of 4.17 eV for VRh₃ and O–V nearest across (its joined cell's furthest atom, of Rh, moved 2.31 Å; less sure, for a rearranged joined cell and a rearranged bare slab)", "in the same DFT with VRh₃ ending in Rh₂, VRh at 1.3 Å, Rh₂ at 2.7 Å, which ranks 0.92 J/m² behind: contact potential +1.48 eV and work of separation 2.49 J/m², with a bare work function of 4.31 eV for VRh₃ and O–Rh nearest across (its joined cell's furthest atom, of O, moved 0.25 Å)"], "bonding": "shortest distance across 1.78 Å (O–V, the film's atom first); contacts within 1.17 times their covalent radii and 0.7 Å of both atoms' shortest: O–V 10.0 per nm² at 1.78–2.03 Å, O–Rh 7.5 per nm² at 1.99–2.40 Å, Ru–V 5.0 per nm² at 2.32–2.47 Å, Ru–Rh 2.5 per nm² at 2.58 Å", "structure": {"cell_A": [[0.0, 5.331, 0.0], [-7.539, 0.0, 0.0], [0.0, 0.0, 40.32]], "symbols": "Rh Rh V Rh Rh Rh V Rh Rh Rh V Rh Rh Rh V Rh Rh Rh V Rh Rh Rh V Rh Rh Rh V Rh Rh Rh V Rh Rh Rh V Rh Rh Rh V Rh O Ru O O Ru O O Ru O O Ru O O Ru O O Ru O O Ru O O Ru O O Ru O O Ru O O Ru O O Ru O O Ru O O Ru O O Ru O O Ru O O Ru O O Ru O", "substrate_atoms": 40, "positions_from_the_learned_potential_A": [[-1.88, 4.04, 7.0], [-1.88, 1.29, 7.0], [-3.76, 0.0, 8.16], [-3.77, 2.67, 8.28], [-1.88, 1.34, 9.58], [-1.89, 3.99, 9.58], [-3.77, 2.67, 10.86], [-3.77, 0.0, 10.91], [-1.88, 4.0, 12.21], [-1.88, 1.33, 12.21], [-3.77, 0.0, 13.54], [-3.77, 2.67, 13.54], [-1.92, 1.32, 14.84], [-1.88, 4.01, 14.85], [-3.79, 2.64, 16.13], [-3.79, 5.31, 16.26], [-1.79, 4.03, 17.45], [-1.92, 1.42, 17.43], [-3.41, 0.19, 19.4], [-3.67, 2.96, 18.66], [-5.65, 4.04, 7.0], [-5.65, 1.29, 7.0], [-7.53, 0.0, 8.16], [-7.54, 2.67, 8.28], [-5.65, 1.34, 9.58], [-5.66, 3.99, 9.58], [-7.54, 2.67, 10.86], [-7.54, 0.0, 10.91], [-5.65, 4.0, 12.21], [-5.65, 1.33, 12.21], [0.0, 0.0, 13.54], [0.0, 2.67, 13.54], [-5.62, 1.33, 14.87], [-5.66, 4.0, 14.88], [-7.49, 2.64, 16.32], [-7.52, 0.07, 16.13], [-5.74, 4.0, 17.51], [-5.65, 1.35, 17.55], [-0.07, 5.29, 18.73], [-0.09, 2.49, 18.95], [-3.95, 5.05, 33.32], [-4.86, 1.09, 32.4], [-3.03, 1.0, 31.56], [-5.56, 0.1, 30.96], [-4.81, 3.82, 30.1], [-4.07, 2.21, 29.23], [-4.07, 4.88, 28.66], [-4.82, 1.15, 27.8], [-3.07, 0.97, 26.92], [-5.58, 0.08, 26.38], [-4.81, 3.82, 25.51], [-4.07, 2.22, 24.65], [-4.09, 4.88, 24.05], [-4.8, 1.19, 23.2], [-3.0, 1.0, 22.41], [-5.51, 0.18, 21.66], [-4.79, 3.88, 20.81], [-4.21, 1.77, 20.13], [-6.46, 1.49, 33.32], [-7.37, 2.87, 32.4], [-5.55, 2.78, 31.56], [-0.53, 1.88, 30.96], [-7.33, 0.27, 30.1], [-6.58, 3.99, 29.23], [-6.58, 1.32, 28.66], [-7.33, 2.92, 27.8], [-5.58, 2.75, 26.92], [-0.55, 1.86, 26.38], [-7.34, 0.27, 25.51], [-6.58, 4.0, 24.68], [-6.58, 1.33, 24.06], [-7.31, 2.98, 23.24], [-5.56, 2.83, 22.39], [-0.53, 2.0, 21.74], [-7.33, 0.38, 21.02], [-6.65, 4.11, 19.93], [-1.44, 3.27, 33.32], [-2.34, 4.65, 32.4], [-0.52, 4.56, 31.56], [-3.04, 3.66, 30.96], [-2.3, 2.05, 30.1], [-1.55, 0.44, 29.23], [-1.55, 3.1, 28.66], [-2.3, 4.7, 27.8], [-0.55, 4.52, 26.92], [-3.06, 3.64, 26.38], [-2.31, 2.03, 25.51], [-1.57, 0.42, 24.65], [-1.56, 3.09, 24.08], [-2.31, 4.68, 23.2], [-0.5, 4.61, 22.44], [-3.03, 3.62, 21.69], [-2.31, 1.96, 20.86], [-1.68, 0.11, 20.03]], "relaxed_positions_A": [[-1.88, 4.04, 7.0], [-1.88, 1.29, 7.0], [-3.76, 0.0, 8.16], [-3.77, 2.67, 8.28], [-1.88, 1.34, 9.58], [-1.89, 3.99, 9.58], [-3.77, 2.67, 10.86], [-3.77, 0.0, 10.91], [-1.88, 4.0, 12.21], [-1.88, 1.33, 12.21], [-3.77, 0.0, 13.54], [-3.77, 2.67, 13.54], [-1.92, 1.33, 14.85], [-1.89, 4.02, 14.85], [-3.78, 2.64, 16.14], [-3.8, 5.3, 16.25], [-1.77, 4.0, 17.43], [-1.94, 1.41, 17.45], [-3.17, 0.31, 19.28], [-3.67, 3.06, 18.7], [-5.65, 4.04, 7.0], [-5.65, 1.29, 7.0], [-7.53, 0.0, 8.16], [-7.54, 2.67, 8.28], [-5.65, 1.34, 9.58], [-5.66, 3.99, 9.58], [-7.54, 2.67, 10.86], [-7.54, 0.0, 10.91], [-5.65, 4.0, 12.21], [-5.65, 1.33, 12.21], [0.0, 0.0, 13.54], [0.0, 2.67, 13.54], [-5.62, 1.34, 14.88], [-5.67, 4.0, 14.9], [-7.47, 2.65, 16.32], [-7.52, 0.08, 16.14], [-5.77, 4.01, 17.58], [-5.65, 1.37, 17.55], [-0.11, 5.26, 18.77], [-0.09, 2.45, 18.93], [-3.88, 5.0, 33.33], [-4.79, 1.05, 32.4], [-2.96, 0.96, 31.56], [-5.49, 0.06, 30.96], [-4.74, 3.78, 30.11], [-4.0, 2.17, 29.24], [-4.0, 4.83, 28.67], [-4.75, 1.1, 27.81], [-3.0, 0.93, 26.93], [-5.51, 0.04, 26.39], [-4.75, 3.77, 25.52], [-4.01, 2.15, 24.66], [-4.01, 4.81, 24.07], [-4.74, 1.11, 23.22], [-2.97, 0.92, 22.39], [-5.44, 0.11, 21.69], [-4.79, 3.76, 20.92], [-4.16, 1.71, 20.08], [-6.39, 1.45, 33.33], [-7.3, 2.83, 32.4], [-5.48, 2.74, 31.56], [-0.46, 1.84, 30.96], [-7.26, 0.23, 30.11], [-6.51, 3.95, 29.24], [-6.51, 1.28, 28.67], [-7.26, 2.88, 27.81], [-5.51, 2.7, 26.93], [-0.48, 1.81, 26.39], [-7.27, 0.21, 25.52], [-6.51, 3.94, 24.67], [-6.52, 1.27, 24.08], [-7.25, 2.92, 23.25], [-5.49, 2.75, 22.42], [-0.47, 1.95, 21.78], [-7.24, 0.36, 21.01], [-6.55, 4.06, 19.84], [-1.37, 3.23, 33.33], [-2.27, 4.6, 32.4], [-0.45, 4.52, 31.56], [-2.98, 3.61, 30.96], [-2.23, 2.0, 30.11], [-1.48, 0.39, 29.24], [-1.48, 3.06, 28.67], [-2.23, 4.66, 27.81], [-0.48, 4.48, 26.93], [-2.99, 3.59, 26.39], [-2.25, 1.98, 25.52], [-1.5, 0.37, 24.64], [-1.5, 3.05, 24.09], [-2.24, 4.64, 23.2], [-0.45, 4.53, 22.4], [-3.0, 3.57, 21.74], [-2.25, 1.94, 20.89], [-1.62, 0.03, 20.12]], "largest_force_eV_per_A": 0.072}, "run_times": ["structure search with the learned potential PET-MAD and D3 (94 atoms): 165 s on 16 vCPUs (AMD EPYC).", "r²SCAN+rVV10 relaxation of a slab in our DFT code, 7 runs (40 to 94 atoms): 41 to 704 s each on 16 vCPUs (AMD EPYC, Intel Xeon).", "r²SCAN+rVV10 single point of a slab in our DFT code, 7 runs (40 to 94 atoms): 23 to 328 s each on 16 vCPUs (AMD EPYC, Intel Xeon)."]}